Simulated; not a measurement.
{"formula": "Sr2CaWO6", "space_group": "P2_1/c", "property": "relaxed structure and ground state", "method": {"name": "r²SCAN+rVV10", "program": "dft", "spin_orbit_shift_from": {"band gap": "r²SCAN+rVV10+SOC", "formation energy": "r²SCAN+rVV10+SOC"}, "in_general": "The crystal is relaxed with density functional theory in a plane-wave PAW code, using r²SCAN+rVV10, with spin. That is r²SCAN, a meta-GGA functional, with the nonlocal rVV10 term for dispersion forces. DFT starts from a learned potential's guess (PET-MAD or PET-OMat) where that lies near the starting structure, and from the starting structure too where the guess goes far. A few collinear magnetic orders are tried wherever a moment survives, and the relaxation keeps the starting symmetry unless such an order lowers it. All this is at 0 K, for perfectly ordered crystals, without zero-point energy, spin–orbit coupling or a Hubbard U."}, "values": {"volume_Å3_per_atom": 13.72, "density_g_per_cm3": 5.99, "formation_energy_eV_per_atom": -3.114, "cohesive_energy_eV_per_atom": 6.27, "band_gap_eV": 3.59, "least_direct_gap_eV": 3.63, "formation_energy_with_spin_orbit_eV_per_atom": -3.109, "band_gap_with_spin_orbit_eV": 3.55, "magnetic_order": "none"}, "structure": {"cell": {"a": 5.744, "b": 5.851, "c": 9.994, "beta": 125.24}, "sites": [["Sr", "4e", 0.2396, 0.0424, 0.7488], ["Ca", "2a", 0, 0, 0], ["W", "2d", 0.5, 0, 0.5], ["O", "4e", 0.1908, 0.1877, 0.4598], ["O", "4e", 0.2694, 0.7314, 0.4528], ["O", "4e", 0.3552, 0.0263, 0.2727]], "relaxed_in": "r²SCAN+rVV10", "starting_structure": "a measured one from the Crystallography Open Database", "before_relaxation": {"space_group": "P2_1/c", "cell": {"a": 5.8, "b": 5.813, "c": 10.047, "beta": 125.23}, "sites": [["Sr", "4e", 0.2488, 0.0358, 0.7498], ["Ca", "2a", 0, 0, 0], ["W", "2d", 0.5, 0, 0.5], ["O", "4e", 0.181, 0.169, 0.458], ["O", "4e", 0.299, 0.717, 0.46], ["O", "4e", 0.355, 0.018, 0.276]]}}, "measured": ["Measured at 293 K: a = 5.800 Å, b = 5.813 Å, c = 10.047 Å and β = 125.23° (Madariaga et al., Acta Crystallographica B, 2010; COD 2104688). The relaxed volume is 0.9% smaller. In the measured cell, the relaxed fractional coordinates put every atom within 0.17 Å of its measured place."], "notes_on_the_results": {"notes": ["Relaxed Sr₂CaWO₆: space group P2_1/c, 20 atoms in the primitive cell, 13.72 Å³ per atom, 5.99 g/cm³", "Neighbours: Sr has 8 O at 2.49 to 2.89 Å [2 more O at 3.32 to 3.37 Å]. Ca has 6 O (4 at 2.28 and 2 at 2.30 Å) [CaO₆ octahedron]. W has 6 O (4 at 1.92 and 2 at 1.93 Å) [WO₆ octahedron]. O1 has 1 W at 1.92 Å, 1 Ca at 2.28 Å and 3 Sr (1 at 2.51, 1 at 2.77 and 1 at 2.87 Å). O2 has 1 W at 1.93 Å, 1 Ca at 2.30 Å and 3 Sr (1 at 2.52, 1 at 2.75 and 1 at 2.89 Å). O3 has 1 W at 1.92 Å, 1 Ca at 2.28 Å and 2 Sr at 2.49 and 2.59 Å. The shortest Sr–Ca distance is 3.36 Å and Sr–W 3.37 Å.", "DFT ends in this structure both from the starting structure and from a learned potential's guess.", "Formation energy: −3.114 eV per atom, from fcc Sr (space group Fm-3m, ferromagnetic in r²SCAN+rVV10, unlike the real metal; the moments lower it by about 8 meV per atom), fcc Ca (space group Fm-3m), bcc W (space group Im-3m) and O₂ molecules.", "Magnetism: no moments survive from a start with parallel spins.", "Band gap (r²SCAN+rVV10): 3.59 eV, indirect, from a point near k = (0.02, 0.35, 0.2) to Γ. The least direct gap is 3.63 eV, at Γ. Here k is in the reciprocal axes of the conventional cell.", "Band gap in r²SCAN+rVV10, with spin–orbit coupling: 3.55 eV, against 3.59 eV without it. With it the least direct gap is 3.59 eV.", "In r²SCAN+rVV10 the coupling raises the formation energy by 0.005 eV per atom, to −3.109."]}, "run_times": {"this_calculation": ["r²SCAN+rVV10 single point, 3 runs (20 atoms): from 8 s to 18 s (both of those: 36 k-points, spin-polarised) on 16 vCPUs (AMD EPYC), summing to 41 s.", "r²SCAN+rVV10 single point (20 atoms, 24 k-points): 7 s on 4 vCPUs (AMD EPYC).", "r²SCAN+rVV10 relaxation, 2 runs (20 atoms): 6 s (24 k-points, 4 steps) and 8 s (36 k-points, 5 steps) on 16 vCPUs (AMD EPYC).", "r²SCAN+rVV10 single point with band energies, 2 runs (20 atoms, 36 k-points): 19 s (bands at 62 k-points) and 20 s (bands at 97 k-points) on 16 vCPUs (AMD EPYC).", "r²SCAN+rVV10+SOC single point with band energies (20 atoms, 24 k-points, bands at 12 k-points): 16 s on 16 vCPUs (AMD EPYC).", "Together these used 30 vCPU-minutes."]}}